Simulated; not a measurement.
{"material": "LaScO₃/KTa₀.₇₅Sb₀.₂₅O₃ on SrHfO₃(001)", "family": "junctions of perovskite oxides", "design": {"substrate": "SrHfO3", "face": "001", "first": "LaScO3", "second": "KTa0.75Sb0.25O3"}, "junction": "LaScO₃/KTa₀.₇₅Sb₀.₂₅O₃ on SrHfO₃(001)", "structure": "perovskite", "substrate": "SrHfO₃", "face": "(001)", "method": {"program": "dft", "version": "0.2.0 for most permittivities and relaxations of superlattices", "settings": "PAW at 520 eV. Each layer is relaxed in r²SCAN as a strained bulk crystal. Its band edges are those of a dielectric-dependent hybrid, which is PBE0 with its share of exact exchange set once to the inverse of the layer's electronic permittivity in r²SCAN. r²SCAN adds the shifts from a finer k-mesh and from spin–orbit coupling. The potentials at the atoms of an r²SCAN superlattice line up the two layers, whose middles are held while the interfaces relax, and the barriers are the mean of its two interfaces'."}, "check_against_measurements": {"summary": "The barrier for holes was compared with five measured junctions (Schafranek et al., 2011; Treske et al., 2015; Baniecki et al., 2017; Kim et al., 2019; Hoffmann et al., 2026), which are too few for a verdict. Two of the five are photoemission values that their authors think 0.3 and 0.4 eV too small, and two more junctions were left out since laboratories disagree. Its mean error was 0.58 eV in a value, more than the measured values' mean size of 0.34 eV, and 0.43 eV in a change between two junctions, which beats predicting no change (0.73 eV) only through one of the five. Two barriers calculated as 1.1 eV were measured as 0.16 and 0.30 eV, and one calculated as −0.54 eV as 0.15 eV. HSE06, which hadn't been chosen beforehand, did better on the same five, with 0.37 eV in a value and 0.16 eV in a change. The barrier for electrons did worse than predicting no change, with a mean error of 1.2 eV on six junctions, whose values were derived from valence offsets and gaps, or from tunnelling fits that their authors call underestimates (Kim et al., 2017 and 2019; Cho et al., 2021). Alloys and the gaps are unchecked.", "properties": {"barrier for holes": {"bar": "missed, with too few cases, an error in a change of 0.43 eV, against a bar of 0.35 and 0.73 for predicting no change, and an error in a value of 0.58 eV, against a bar of 0.17", "least_change_taken_as_resolved": "0.75 eV"}}, "failed": {"barrier for electrons": "an error in a change of 0.83 eV, against a bar of 0.13 and 0.27 for predicting no change"}}, "warnings": "An alloy is one small ordered cell, the interfaces are undoped, and the atoms don't vibrate. Whether a layer could be grown, or would relax its strain, separate or take another structure, is untested. Each bulk layer keeps a centre of inversion, so a ferroelectric is calculated unpolarised. The superlattice's free planes can polarise. In five junctions with a titanate, barring their moves in the plane changed the r²SCAN line-up by up to 0.05 eV. Relaxed in the DFT code's r²SCAN, eleven alloys' lattice constants lay from 0.1% below to 0.8% above the interpolated ones, so an alloy's strains can be out by that much. Two B cations in equal amounts are in rock-salt order, whose gap may be far from a random alloy's. The layers share an AO plane at one interface and a BO₂ plane at the other, and the barriers are the mean of the two. Those planes leave no charge even where the cations' valences differ, so any electron gas is left out.", "definitions": "The barrier for electrons is the second layer's conduction edge less the first's, and that for holes is the first's valence edge less the second's. Of the four methods, the last is the result, and the only one that the check against measurements speaks of. The substrate only sets the lattice in the plane. Strain is positive under tension, against a lattice that in an alloy is interpolated linearly between calculated ones.", "barriers_from_the_first_layer_into_the_second_eV": {"r²SCAN": {"electrons": -2.008, "holes": 0.12}, "HSE06": {"electrons": -2.407, "holes": 0.131}, "dielectric-dependent hybrid": {"electrons": -2.356, "holes": 0.133}, "that hybrid with spin–orbit coupling": {"electrons": -2.406, "holes": 0.155}}, "calculated_alignment": "staggered (type II)", "layers": [{"material": "LaScO₃", "is_an_ordered_model_of_an_alloy": false, "strains_along_the_cell_vectors_in_the_plane_percent": [0.82, 0.82], "principal_strains_in_the_plane_percent": [0.82, 0.82], "strain_along_the_growth_percent": -0.76, "mean_bonds_A": {"Sc–O": 2.112}, "mean_B_O_B_angles_degrees": {"in the plane": 149.6, "across the plane": 146.5}, "electronic_permittivity_r2scan": 4.63, "share_of_exact_exchange": 0.216, "orbitals_of_the_edges_r2scan": {"valence": {"O 2p": 0.959, "La 5p": 0.011, "La 5d": 0.02, "La 4f": 0.006}, "conduction": {"O 2p": 0.021, "Sc 3d": 0.629, "La 5d": 0.096, "La 4f": 0.253}}, "gap_eV": {"r²SCAN": 4.41, "HSE06": 5.746, "dielectric-dependent hybrid": 6.143, "that hybrid with spin–orbit coupling": 6.132}, "structure_before_relaxing_A": {"symbols": ["O", "O", "O", "O", "O", "O", "O", "O", "O", "O", "O", "O", "Sc", "Sc", "Sc", "Sc", "La", "La", "La", "La"], "cell": [[5.78, 0.0, 0.0], [0.0, 5.78, 0.0], [0.0, 0.0, 8.067382]], "positions": [[1.3005, 1.5895, -0.201702], [4.1905, 1.3005, 0.201702], [1.5895, 4.4795, -0.201702], [4.4795, 4.1905, 0.201702], [0.288976, 0.0, 2.016846], [2.601024, 2.89, 2.016846], [1.3005, 1.5895, 4.235393], [4.1905, 1.3005, 3.831989], [1.5895, 4.4795, 4.235393], [4.4795, 4.1905, 3.831989], [-0.288976, 0.0, 6.050537], [3.178976, 2.89, 6.050537], [0.0, 0.0, 0.0], [2.89, 2.89, 0.0], [0.0, 0.0, 4.033691], [2.89, 2.89, 4.033691], [2.89, 0.0, 2.016846], [0.0, 2.89, 2.016846], [2.89, 0.0, 6.050537], [0.0, 2.89, 6.050537]]}, "structure_after_relaxing_A": {"symbols": ["O", "O", "O", "O", "O", "O", "O", "O", "O", "O", "O", "O", "Sc", "Sc", "Sc", "Sc", "La", "La", "La", "La"], "cell": [[5.78, 0.0, 0.0], [0.0, 5.78, 0.0], [0.0, 0.0, 8.045008]], "positions": [[1.191847, 1.706589, 7.62453], [4.081847, 1.183411, 0.420477], [1.698153, 4.596589, 7.62453], [4.588153, 4.073411, 0.420477], [0.576651, 0.186696, 2.011252], [2.313349, 3.076696, 2.011252], [1.191847, 1.706589, 4.442981], [4.081847, 1.183411, 3.602027], [1.698153, 4.596589, 4.442981], [4.588153, 4.073411, 3.602027], [5.203349, -0.186696, 6.033756], [3.466651, 2.703304, 6.033756], [-0.0, 0.0, -0.0], [2.89, 2.89, -0.0], [0.0, 0.0, 4.022504], [2.89, 2.89, 4.022504], [2.941323, -0.236869, 2.011252], [-0.051323, 2.653131, 2.011252], [2.838677, 0.236869, 6.033756], [0.051323, 3.126869, 6.033756]]}}, {"material": "KTa₀.₇₅Sb₀.₂₅O₃", "is_an_ordered_model_of_an_alloy": true, "strains_along_the_cell_vectors_in_the_plane_percent": [2.59, 2.59], "principal_strains_in_the_plane_percent": [2.59, 2.59], "strain_along_the_growth_percent": -0.93, "mean_bonds_A": {"Ta–O": 2.019, "Sb–O": 2.025}, "mean_B_O_B_angles_degrees": {"in the plane": 180.0, "across the plane": 180.0}, "electronic_permittivity_r2scan": 4.64, "share_of_exact_exchange": 0.216, "orbitals_of_the_edges_r2scan": {"valence": {"O 2p": 1.0}, "conduction": {"Ta 5d": 0.999}}, "gap_eV": {"r²SCAN": 2.521, "HSE06": 3.47, "dielectric-dependent hybrid": 3.92, "that hybrid with spin–orbit coupling": 3.881}, "structure_before_relaxing_A": {"symbols": ["O", "O", "O", "O", "O", "O", "O", "O", "O", "O", "O", "O", "Ta", "Ta", "Ta", "Sb", "K", "K", "K", "K"], "cell": [[5.78, 0.0, 0.0], [0.0, 5.78, 0.0], [0.0, 0.0, 7.845637]], "positions": [[1.3005, 1.5895, -0.196158], [4.1905, 1.3005, 0.196158], [1.5895, 4.4795, -0.196158], [4.4795, 4.1905, 0.196158], [0.288975, 0.0, 1.961409], [2.601025, 2.89, 1.961409], [1.3005, 1.5895, 4.118976], [4.1905, 1.3005, 3.726661], [1.5895, 4.4795, 4.118976], [4.4795, 4.1905, 3.726661], [-0.288975, 0.0, 5.884228], [3.178975, 2.89, 5.884228], [0.0, 0.0, 0.0], [2.89, 2.89, 0.0], [0.0, 0.0, 3.922819], [2.89, 2.89, 3.922819], [2.89, 0.0, 1.961409], [0.0, 2.89, 1.961409], [2.89, 0.0, 5.884228], [0.0, 2.89, 5.884228]]}, "structure_after_relaxing_A": {"symbols": ["O", "O", "O", "O", "O", "O", "O", "O", "O", "O", "O", "O", "Ta", "Ta", "Ta", "Sb", "K", "K", "K", "K"], "cell": [[5.78, 0.0, 0.0], [0.0, 5.78, 0.0], [-7e-06, 2.4e-05, 7.893033]], "positions": [[1.445666, 1.445699, 7.893029], [4.334323, 1.445671, 0.0], [1.44567, 4.334352, 7.893033], [4.334327, 4.334324, 4e-06], [7e-06, 5e-06, 1.971889], [2.889996, 2.89001, 1.972992], [1.439983, 1.439997, 3.94652], [4.34, 1.439988, 3.946513], [1.439993, 4.340036, 3.94652], [4.34001, 4.340027, 3.946513], [5.779986, 1.9e-05, 5.921144], [2.889996, 2.890014, 5.920041], [0.0, 0.0, 0.0], [2.89, 2.89, 0.0], [-4e-06, 1.2e-05, 3.946517], [2.889996, 2.890012, 3.946517], [2.889999, -5e-06, 1.971457], [-4e-06, 2.889981, 1.971451], [2.889994, 2.9e-05, 5.921576], [-3e-06, 2.890043, 5.921582]]}}], "superlattice": {"thicknesses_A": {"KTa₀.₇₅Sb₀.₂₅O₃": 21.7, "LaScO₃": 26.1}, "atoms_held": [1, 3, 6, 8, 11, 14, 17, 20, 23, 26, 29, 31, 34, 36, 39, 42, 45, 48, 51, 53, 56, 59, 63, 66, 70, 73, 76, 79, 82, 85, 89, 92, 95, 98, 102, 105, 108, 111, 115, 118], "structure_before_relaxing_A": {"symbols": ["O", "O", "O", "O", "O", "O", "O", "O", "O", "O", "O", "O", "O", "O", "O", "O", "O", "O", "O", "O", "O", "O", "O", "O", "O", "O", "O", "O", "O", "O", "O", "O", "O", "Ta", "Ta", "Ta", "Ta", "Ta", "Ta", "Ta", "Ta", "Sb", "Sb", "Sb", "K", "K", "K", "K", "K", "K", "K", "K", "K", "K", "K", "O", "O", "O", "O", "O", "O", "O", "O", "O", "O", "O", "O", "O", "O", "O", "O", "O", "O", "O", "O", "O", "O", "O", "O", "O", "O", "O", "O", "O", "O", "O", "O", "O", "O", "O", "O", "O", "O", "O", "Sc", "Sc", "Sc", "Sc", "Sc", "Sc", "Sc", "Sc", "Sc", "Sc", "Sc", "Sc", "Sc", "La", "La", "La", "La", "La", "La", "La", "La", "La", "La", "La", "La", "La"], "cell": [[5.78, 0.0, 0.0], [0.0, 5.78, 0.0], [-1.9e-05, 6.6e-05, 47.852117]], "positions": [[1.445673, 1.445675, -4e-06], [1.445666, 1.445699, 7.893029], [1.445659, 1.445723, 15.786062], [4.334316, 1.445695, 7.893033], [4.334309, 1.445719, 15.786066], [1.445677, 4.334328, -0.0], [1.44567, 4.334352, 7.893033], [1.445663, 4.334376, 15.786066], [4.33432, 4.334348, 7.893037], [4.334313, 4.334372, 15.78607], [7e-06, 5e-06, 1.971889], [0.0, 2.9e-05, 9.864922], [-7e-06, 5.3e-05, 17.757955], [2.889996, 2.89001, 1.972992], [2.889989, 2.890034, 9.866025], [2.889982, 2.890058, 17.759058], [1.439983, 1.439997, 3.94652], [1.439976, 1.440021, 11.839553], [1.439969, 1.440045, 19.732586], [4.34, 1.439988, 3.946513], [4.339993, 1.440012, 11.839546], [4.339986, 1.440036, 19.732579], [1.439993, 4.340036, 3.94652], [1.439986, 4.34006, 11.839553], [1.439979, 4.340084, 19.732586], [4.34001, 4.340027, 3.946513], [4.340003, 4.340051, 11.839546], [4.339996, 4.340075, 19.732579], [5.779986, 1.9e-05, 5.921144], [5.779979, 4.3e-05, 13.814177], [2.889996, 2.890014, 5.920041], [2.889989, 2.890038, 13.813074], [2.889982, 2.890062, 21.706107], [0.0, 0.0, -0.0], [5.779993, 2.4e-05, 7.893033], [5.779986, 4.8e-05, 15.786066], [2.889993, 2.890024, 7.893033], [2.889986, 2.890048, 15.786066], [5.779996, 1.2e-05, 3.946517], [5.779989, 3.6e-05, 11.83955], [5.779982, 6e-05, 19.732583], [2.889996, 2.890012, 3.946517], [2.889989, 2.890036, 11.83955], [2.889982, 2.89006, 19.732583], [2.889999, 5.779995, 1.971457], [2.889992, 1.9e-05, 9.86449], [2.889985, 4.3e-05, 17.757523], [5.779996, 2.889981, 1.971451], [5.779989, 2.890005, 9.864484], [5.779982, 2.890029, 17.757517], [2.889994, 2.9e-05, 5.921576], [2.889987, 5.3e-05, 13.814609], [-3e-06, 2.890043, 5.921582], [5.77999, 2.890067, 13.814615], [5.779983, 2.890091, 21.707648], [1.191828, 1.706655, 23.296615], [1.191828, 1.706655, 31.341623], [1.191828, 1.706655, 39.386631], [4.081828, 1.183477, 24.13757], [4.081828, 1.183477, 32.182578], [4.081828, 1.183477, 40.227586], [4.081847, 1.183411, 0.420477], [1.698134, 4.596655, 23.296615], [1.698134, 4.596655, 31.341623], [1.698134, 4.596655, 39.386631], [4.588134, 4.073477, 24.13757], [4.588134, 4.073477, 32.182578], [4.588134, 4.073477, 40.227586], [4.588153, 4.073411, 0.420477], [0.576632, 0.186762, 25.728345], [0.576632, 0.186762, 33.773353], [0.576632, 0.186762, 41.818361], [2.31333, 3.076762, 25.728345], [2.31333, 3.076762, 33.773353], [2.31333, 3.076762, 41.818361], [1.191828, 1.706655, 28.160074], [1.191828, 1.706655, 36.205082], [1.191828, 1.706655, 44.25009], [4.081828, 1.183477, 27.31912], [4.081828, 1.183477, 35.364128], [4.081828, 1.183477, 43.409136], [1.698134, 4.596655, 28.160074], [1.698134, 4.596655, 36.205082], [1.698134, 4.596655, 44.25009], [4.588134, 4.073477, 27.31912], [4.588134, 4.073477, 35.364128], [4.588134, 4.073477, 43.409136], [5.20333, 5.59337, 21.705841], [5.20333, 5.59337, 29.750849], [5.20333, 5.59337, 37.795857], [5.20333, 5.59337, 45.840865], [3.466632, 2.70337, 29.750849], [3.466632, 2.70337, 37.795857], [3.466632, 2.70337, 45.840865], [5.779981, 6.6e-05, 23.717093], [5.779981, 6.6e-05, 31.762101], [5.779981, 6.6e-05, 39.807109], [2.889981, 2.890066, 23.717093], [2.889981, 2.890066, 31.762101], [2.889981, 2.890066, 39.807109], [2.89, 2.89, 0.0], [5.779981, 6.6e-05, 27.739597], [5.779981, 6.6e-05, 35.784605], [5.779981, 6.6e-05, 43.829613], [2.889981, 2.890066, 27.739597], [2.889981, 2.890066, 35.784605], [2.889981, 2.890066, 43.829613], [2.941304, 5.543197, 25.728345], [2.941304, 5.543197, 33.773353], [2.941304, 5.543197, 41.818361], [5.728658, 2.653197, 25.728345], [5.728658, 2.653197, 33.773353], [5.728658, 2.653197, 41.818361], [2.838658, 0.236935, 21.705841], [2.838658, 0.236935, 29.750849], [2.838658, 0.236935, 37.795857], [2.838658, 0.236935, 45.840865], [0.051304, 3.126935, 29.750849], [0.051304, 3.126935, 37.795857], [0.051304, 3.126935, 45.840865]]}, "structure_after_relaxing_A": {"symbols": ["O", "O", "O", "O", "O", "O", "O", "O", "O", "O", "O", "O", "O", "O", "O", "O", "O", "O", "O", "O", "O", "O", "O", "O", "O", "O", "O", "O", "O", "O", "O", "O", "O", "Ta", "Ta", "Ta", "Ta", "Ta", "Ta", "Ta", "Ta", "Sb", "Sb", "Sb", "K", "K", "K", "K", "K", "K", "K", "K", "K", "K", "K", "O", "O", "O", "O", "O", "O", "O", "O", "O", "O", "O", "O", "O", "O", "O", "O", "O", "O", "O", "O", "O", "O", "O", "O", "O", "O", "O", "O", "O", "O", "O", "O", "O", "O", "O", "O", "O", "O", "O", "Sc", "Sc", "Sc", "Sc", "Sc", "Sc", "Sc", "Sc", "Sc", "Sc", "Sc", "Sc", "Sc", "La", "La", "La", "La", "La", "La", "La", "La", "La", "La", "La", "La", "La"], "cell": [[5.78, 0.0, 0.0], [0.0, 5.78, 0.0], [-1.9e-05, 6.6e-05, 47.852117]], "positions": [[1.35334, 1.435798, 47.43121], [1.445666, 1.445699, 7.893029], [1.424851, 1.423643, 15.770473], [4.334316, 1.445695, 7.893033], [4.354874, 1.419355, 15.810133], [1.424067, 4.438389, -0.426547], [1.44567, 4.334352, 7.893033], [1.464003, 4.304989, 15.760987], [4.33432, 4.334348, 7.893037], [4.302051, 4.300813, 15.802994], [0.129708, -0.001339, 1.937369], [0.0, 2.9e-05, 9.864922], [0.068506, -0.043077, 17.7419], [2.783869, 2.895805, 2.027164], [2.889989, 2.890034, 9.866025], [2.803671, 2.877391, 17.766065], [1.428993, 1.429129, 3.998824], [1.439976, 1.440021, 11.839553], [1.485875, 1.399335, 19.866536], [4.35135, 1.431054, 3.928343], [4.339993, 1.440012, 11.839546], [4.345402, 1.427089, 19.607631], [1.428679, 4.353853, 4.002069], [1.439986, 4.34006, 11.839553], [1.505281, 4.396121, 19.883818], [4.352126, 4.353117, 3.930128], [4.340003, 4.340051, 11.839546], [4.325228, 4.363836, 19.633997], [5.764841, 0.001904, 5.931951], [5.779979, 4.3e-05, 13.814177], [2.907422, 2.890278, 5.920667], [2.889989, 2.890038, 13.813074], [3.126644, 2.780041, 21.619016], [-0.054567, 0.027229, 0.000923], [5.779993, 2.4e-05, 7.893033], [5.783383, 0.143241, 15.788527], [2.889993, 2.890024, 7.893033], [2.878264, 3.028245, 15.77468], [5.802085, 0.000273, 3.96647], [5.779989, 3.6e-05, 11.83955], [5.730647, 0.025825, 19.744177], [2.889177, 2.890996, 3.943485], [2.889989, 2.890036, 11.83955], [2.903658, 2.927614, 19.718724], [2.901604, 5.788921, 2.000031], [2.889992, 1.9e-05, 9.86449], [2.870353, 0.039615, 17.737536], [5.763145, 2.898374, 2.001444], [5.779989, 2.890005, 9.864484], [5.784862, 2.938108, 17.750797], [2.899576, 0.001166, 5.922522], [2.889987, 5.3e-05, 13.814609], [5.775795, 2.890889, 5.922836], [5.77999, 2.890067, 13.814615], [5.808959, 2.951077, 21.77273], [1.402651, 1.526076, 23.460392], [1.191828, 1.706655, 31.341623], [1.193764, 1.705065, 39.387511], [4.163058, 1.190081, 24.008251], [4.081828, 1.183477, 32.182578], [4.085696, 1.189983, 40.234583], [4.373458, 1.392308, 0.004111], [1.825592, 4.637623, 23.424046], [1.698134, 4.596655, 31.341623], [1.694624, 4.59564, 39.385409], [4.575327, 4.114265, 24.173631], [4.588134, 4.073477, 32.182578], [4.582951, 4.080192, 40.239049], [4.409538, 4.360134, -0.01061], [0.562842, 0.149089, 25.758127], [0.576632, 0.186762, 33.773353], [0.568326, 0.186911, 41.807823], [2.336201, 3.070075, 25.740331], [2.31333, 3.076762, 33.773353], [2.317878, 3.0796, 41.808484], [1.206538, 1.702195, 28.162918], [1.191828, 1.706655, 36.205082], [1.124947, 1.762752, 44.191965], [4.101325, 1.19208, 27.297465], [4.081828, 1.183477, 35.364128], [4.043722, 1.141502, 43.455038], [1.709498, 4.592849, 28.171766], [1.698134, 4.596655, 36.205082], [1.767845, 4.664189, 44.188582], [4.609875, 4.059225, 27.332387], [4.588134, 4.073477, 35.364128], [4.633526, 4.029353, 43.480675], [5.480889, 5.761747, 21.637599], [5.20269, 5.594688, 29.756594], [5.20333, 5.59337, 37.795857], [5.34385, 5.701749, 45.818135], [3.474233, 2.697293, 29.755845], [3.466632, 2.70337, 37.795857], [3.339072, 2.740682, 45.809553], [5.861402, -0.049937, 23.762528], [5.779981, 6.6e-05, 31.762101], [5.77632, 0.000944, 39.798424], [2.885133, 2.884084, 23.753835], [2.889981, 2.890066, 31.762101], [2.890964, 2.891059, 39.801358], [2.897803, 2.934592, 0.008755], [5.785976, -0.004657, 27.747671], [5.779981, 6.6e-05, 35.784605], [5.80867, -0.017055, 43.802459], [2.90634, 2.895359, 27.745781], [2.889981, 2.890066, 35.784605], [2.85756, 2.878487, 43.818005], [2.956497, 5.562131, 25.699196], [2.941304, 5.543197, 33.773353], [2.936657, 5.537551, 41.818242], [5.744175, 2.65135, 25.717474], [5.728658, 2.653197, 33.773353], [5.728936, 2.645298, 41.822411], [2.867986, 0.197942, 21.889614], [2.838154, 0.237879, 29.751691], [2.838658, 0.236935, 37.795857], [2.883849, 0.167442, 45.843252], [0.057608, 3.125855, 29.743336], [0.051304, 3.126935, 37.795857], [-0.045983, 3.012778, 45.854921]]}}, "run_times": ["r²SCAN relaxation of a strained layer in the DFT code, 4 runs (20 atoms): 41 to 56 s each on 16 vCPUs (AMD EPYC, Intel Xeon).", "r²SCAN bands and permittivity of a strained layer in the DFT code, 2 runs (20 atoms): 81 to 97 s each on 16 vCPUs (AMD EPYC, Intel Xeon).", "r²SCAN, HSE06, dielectric-dependent hybrid and spin–orbit levels of a strained layer in the DFT code, 2 runs (20 atoms): 130 to 148 s each on 16 vCPUs (AMD EPYC, Intel Xeon).", "r²SCAN relaxation of the superlattice (120 atoms): 408 s on 16 vCPUs (Intel Xeon)."]}